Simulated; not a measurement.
{"material": "amorphous Dy₀.₉Hf₀.₁O₁.₅₅ on GaP", "family": "amorphous insulators on silicon, germanium and other cubic channels", "design": {"channel": "GaP", "host": "Dy", "guest": "Hf", "share": 0.1, "nitrogen": 0}, "what": "one periodic stack of amorphous Dy₀.₉Hf₀.₁O₁.₅₅ and GaP(001), with two interfaces", "formula": "Dy40Ga48Hf4O80P40", "method": "A stack is periodic, with two abrupt interfaces on GaP(001), and has no native oxide, interlayer, hydrogen or fixed charge. Both of the channel's faces end in Ga. The insulator has just enough extra anions to take the electrons of the faces' cut bonds. The insulator was melted and quenched between the faces by the learned potential PET-MAD, with every mass set to 25 u, under restraints that keep the channel whole, its back bonds free of anions, the anions apart and the film unpolarised. Then r²SCAN relaxed it for up to about eight steps at one k-point, with the channel's inner planes held, and lined up the two sides by the potentials at their atoms. The insulator's edges are medians over 6 cells of the glass alone, which PET-MAD quenched and r²SCAN relaxed. They are from PBE0 with 1/ε∞ of exact exchange, in one snapshot of PET-MAD's zero-point and 300 K vibrations. The channel's edges are HSE06's at r²SCAN's lattice, with the valence edge raised as spin–orbit coupling raises r²SCAN's. The code is our DFT code, but for the channel's lattice and spin–orbit shift and the glass's ε∞, which are VASP's.", "check_against_measurements": {"summary": "This method failed its check, against internal photoemission from one group on 12 channels and photoemission from seven groups on silicon. Between channels, a change in the insulator's conduction edge over the channel's valence edge was 0.68 eV off (root mean square), where 0.5 was allowed and predicting no change gives 0.70. A change of insulator was 0.69 eV off for electrons, against 0.64, and 0.87 for holes, against 0.92. Without silica, both were about twice as far off as predicting no change. Against internal photoemission, the conduction edges of insulators other than silica lay 0.5 eV too low on silicon, on average, and 0.5 eV too high on germanium. Barriers for holes were 0.7 eV too high on average, and Al₂O₃'s and HfO₂'s on silicon 0.9 to 2.3 eV too high. Nine of the alloy channels weren't compared, SiGe among them. The channel's gap, which the barrier for electrons subtracts, is unchecked, as are the density, the permittivity and the bonds.", "properties": {}}, "known_limit": "Where our DFT code holds a lanthanide's 4f shell in the core, it uses pslibrary's PAW files with an added f projector. That projector was set by agreement with VASP, so a repeat in VASP isn't wholly independent.", "caveats": ["The potential feels no long-range field, and it sets where the ions near the interface end up, and so the interface's dipole. Melting eight pairs again in r²SCAN moved their mean barriers by up to 0.7 eV, and the standard errors leave that out.", "A stack has a gap if r²SCAN gives it over 0.3 eV at its one k-point. The others are averaged in, and the mean is unsound if they are the majority.", "The learned potential treated Dy as Y. DFT has Dy with its 4f shell in the core, so the edges leave out any 4f levels.", "By our own rule, a cell is partly crystallised if its cations' strongest Bragg peak is over half a perfect crystal's. Glassy ones have 0.15 to 0.4 of it, and some lie between.", "The hybrid's gaps of these glasses can miss those of real films by about 2 eV either way. Silica's is 9.9 eV against a measured 8.9 (Afanas'ev and Stesmans, 2000)."], "this_stack": {"electron_barrier_ev": 0.926, "hole_barrier_ev": 2.367, "r2scan_gap_at_one_k_point_ev": 2.167}, "mean_of_all_stacks": {"electron_barrier_ev": 1.141, "hole_barrier_ev": 2.152, "percent_with_a_gap": 100.0}, "partly_crystallised": false, "strongest_bragg_peak_of_the_cations": 0.328, "mean_atom_of_the_channel_faces": {"bonds_to_insulator_anions": 2.062, "bonds_to_insulator_cations": 0.0, "bonds_along_the_face": 0.0, "share_with_under_four_bonds": 0.0}, "largest_force_left_ev_angstrom": 0.102, "quench_ps": 13.8, "structure_from_learned_potential": {"lattice_angstrom": [[10.9, 0.0, 0.0], [0.0, 10.9, 0.0], [0.0, 0.0, 32.344]], "sites_fractional": [["Ga", 0.0094, 0.9893, 0.4289], ["Ga", 0.2579, 0.2788, 0.421], ["Ga", 0.0015, 0.4858, 0.4177], ["Ga", 0.2234, 0.7151, 0.4188], ["Ga", 0.5419, 0.0221, 0.4248], ["Ga", 0.7595, 0.2655, 0.4197], ["Ga", 0.5054, 0.4877, 0.4382], ["Ga", 0.7836, 0.7732, 0.4258], ["P", 0.1294, 0.3761, 0.3738], ["P", 0.3771, 0.1242, 0.3852], ["P", 0.1241, 0.8718, 0.3793], ["P", 0.3845, 0.6185, 0.3835], ["P", 0.6247, 0.3865, 0.3814], ["P", 0.8843, 0.1229, 0.3838], ["P", 0.6421, 0.8818, 0.3816], ["P", 0.8769, 0.6256, 0.3808], ["Ga", 0.9994, 0.2456, 0.337], ["Ga", 0.252, 0.9996, 0.3392], ["Ga", 0.9994, 0.7505, 0.3372], ["Ga", 0.2591, 0.5073, 0.3362], ["Ga", 0.5004, 0.2529, 0.3397], ["Ga", 0.7579, 0.006, 0.3378], ["Ga", 0.5026, 0.7527, 0.3402], ["Ga", 0.7502, 0.5041, 0.3379], ["P", 0.125, 0.125, 0.2949], ["P", 0.375, 0.375, 0.2949], ["P", 0.125, 0.625, 0.2949], ["P", 0.375, 0.875, 0.2949], ["P", 0.625, 0.125, 0.2949], ["P", 0.875, 0.375, 0.2949], ["P", 0.625, 0.625, 0.2949], ["P", 0.875, 0.875, 0.2949], ["Ga", 0.0, 0.0, 0.2528], ["Ga", 0.25, 0.25, 0.2528], ["Ga", 0.0, 0.5, 0.2528], ["Ga", 0.25, 0.75, 0.2528], ["Ga", 0.5, 0.0, 0.2528], ["Ga", 0.75, 0.25, 0.2528], ["Ga", 0.5, 0.5, 0.2528], ["Ga", 0.75, 0.75, 0.2528], ["P", 0.125, 0.375, 0.2106], ["P", 0.375, 0.125, 0.2106], ["P", 0.125, 0.875, 0.2106], ["P", 0.375, 0.625, 0.2106], ["P", 0.625, 0.375, 0.2106], ["P", 0.875, 0.125, 0.2106], ["P", 0.625, 0.875, 0.2106], ["P", 0.875, 0.625, 0.2106], ["Ga", 0.0, 0.25, 0.1685], ["Ga", 0.25, 0.0, 0.1685], ["Ga", 0.0, 0.75, 0.1685], ["Ga", 0.25, 0.5, 0.1685], ["Ga", 0.5, 0.25, 0.1685], ["Ga", 0.75, 0.0, 0.1685], ["Ga", 0.5, 0.75, 0.1685], ["Ga", 0.75, 0.5, 0.1685], ["P", 0.125, 0.125, 0.1264], ["P", 0.375, 0.375, 0.1264], ["P", 0.125, 0.625, 0.1264], ["P", 0.375, 0.875, 0.1264], ["P", 0.625, 0.125, 0.1264], ["P", 0.875, 0.375, 0.1264], ["P", 0.625, 0.625, 0.1264], ["P", 0.875, 0.875, 0.1264], ["Ga", 0.9991, 1.0, 0.0863], ["Ga", 0.253, 0.2477, 0.0841], ["Ga", 0.0002, 0.4992, 0.0829], ["Ga", 0.2549, 0.7423, 0.0848], ["Ga", 0.5058, 0.997, 0.0843], ["Ga", 0.7474, 0.2511, 0.0829], ["Ga", 0.5044, 0.4968, 0.0832], ["Ga", 0.7562, 0.7433, 0.0832], ["P", 0.1133, 0.3592, 0.0422], ["P", 0.3975, 0.1376, 0.0433], ["P", 0.127, 0.8724, 0.0479], ["P", 0.3752, 0.6162, 0.0386], ["P", 0.6299, 0.3789, 0.0367], ["P", 0.867, 0.1145, 0.0422], ["P", 0.6186, 0.8574, 0.0422], ["P", 0.8896, 0.631, 0.0376], ["Ga", 0.0214, 0.2006, 0.9997], ["Ga", 0.263, 0.0029, 0.0155], ["Ga", 0.9944, 0.7893, 0.9973], ["Ga", 0.2515, 0.4686, 0.0036], ["Ga", 0.4767, 0.2818, 0.9909], ["Ga", 0.7507, 0.97, 0.0016], ["Ga", 0.5274, 0.7141, 0.9956], ["Ga", 0.7559, 0.519, 0.9953], ["Dy", 0.1559, 0.116, 0.7553], ["O", 0.3315, 0.5884, 0.6017], ["O", 0.2032, 0.9944, 0.8079], ["O", 0.5171, 0.7102, 0.7073], ["O", 0.6713, 0.3547, 0.6032], ["Dy", 0.5162, 0.1296, 0.7591], ["O", 0.5157, 0.5018, 0.6533], ["Dy", 0.5185, 0.4983, 0.5829], ["O", 0.6615, 0.3776, 0.7146], ["O", 0.1217, 0.883, 0.5427], ["Dy", 0.0014, 0.2768, 0.4988], ["Dy", 0.3689, 0.6536, 0.6673], ["O", 0.8932, 0.4145, 0.5376], ["O", 0.6486, 0.4768, 0.8725], ["Hf", 0.3124, 0.2355, 0.5724], ["O", 0.5087, 0.0908, 0.8729], ["Dy", 0.2533, 0.7692, 0.5792], ["O", 0.9189, 0.8538, 0.4518], ["O", 0.9812, 0.5518, 0.7495], ["O", 0.3232, 0.8403, 0.6396], ["O", 0.6377, 0.1577, 0.4481], ["O", 0.1886, 0.5379, 0.9568], ["O", 0.8974, 0.6848, 0.5337], ["O", 0.3691, 0.361, 0.8683], ["O", 0.5611, 0.2721, 0.9424], ["O", 0.9226, 0.1655, 0.5476], ["O", 0.3249, 0.7208, 0.7904], ["Dy", 0.5295, 0.7501, 0.7746], ["Dy", 0.1581, 0.6643, 0.7572], ["Dy", 0.8777, 0.8519, 0.9018], ["Hf", 0.1659, 0.4874, 0.5917], ["O", 0.8489, 0.0335, 0.8629], ["O", 0.2623, 0.3548, 0.6227], ["Dy", 0.3148, 0.1194, 0.8466], ["O", 0.3607, 0.1485, 0.52], ["O", 0.4019, 0.3883, 0.5395], ["Dy", 0.0398, 0.9277, 0.6821], ["O", 0.0191, 0.3951, 0.8775], ["O", 0.3915, 0.3561, 0.4499], ["Dy", 0.2115, 0.3837, 0.909], ["O", 0.7975, 0.8479, 0.8115], ["Dy", 0.2835, 0.9696, 0.4968], ["O", 0.3389, 0.1995, 0.7788], ["Dy", 0.1194, 0.2474, 0.6578], ["O", 0.6893, 0.698, 0.4654], ["Dy", 0.566, 0.2924, 0.8747], ["O", 0.2306, 0.8014, 0.4669], ["O", 0.1628, 0.3501, 0.5471], ["Dy", 0.6679, 0.9907, 0.8386], ["Dy", 0.0497, 0.7442, 0.4956], ["O", 0.6586, 0.0537, 0.9642], ["Dy", 0.311, 0.3929, 0.7453], ["O", 0.2455, 0.5452, 0.7057], ["Dy", 0.375, 0.5472, 0.8324], ["Hf", 0.838, 0.4608, 0.8842], ["O", 0.8483, 0.4582, 0.8181], ["Dy", 0.0265, 0.3866, 0.7897], ["O", 0.0263, 0.1888, 0.8083], ["O", 0.8887, 0.3721, 0.4472], ["O", 0.0927, 0.0749, 0.4693], ["O", 0.8648, 0.8769, 0.9728], ["Dy", 0.7643, 0.546, 0.5069], ["O", 0.2054, 0.4783, 0.7939], ["O", 0.1804, 0.1804, 0.8937], ["O", 0.5461, 0.9508, 0.784], ["Dy", 0.8677, 0.3089, 0.5927], ["Dy", 0.5641, 0.2993, 0.6572], ["O", 0.4495, 0.1871, 0.6099], ["Dy", 0.7586, 0.236, 0.9537], ["O", 0.2082, 0.1059, 0.6017], ["O", 0.1687, 0.3423, 0.4667], ["O", 0.3144, 0.939, 0.8876], ["O", 0.124, 0.3038, 0.7285], ["O", 0.8189, 0.4381, 0.95], ["Dy", 0.3591, 0.0363, 0.6484], ["O", 0.1847, 0.593, 0.535], ["O", 0.0235, 0.4144, 0.6306], ["Dy", 0.0139, 0.5699, 0.6796], ["O", 0.2606, 0.645, 0.8794], ["Dy", 0.2648, 0.7143, 0.9405], ["O", 0.4705, 0.4623, 0.7793], ["O", 0.1468, 0.0976, 0.9888], ["O", 0.4745, 0.938, 0.468], ["O", 0.6165, 0.4243, 0.4803], ["Dy", 0.1608, 0.0003, 0.9285], ["Dy", 0.0232, 0.0321, 0.5803], ["Dy", 0.9711, 0.191, 0.8754], ["O", 0.4807, 0.1424, 0.6934], ["O", 0.6254, 0.2253, 0.8066], ["O", 0.0833, 0.6453, 0.6146], ["O", 0.4077, 0.5833, 0.4786], ["Dy", 0.4988, 0.9609, 0.9269], ["O", 0.4703, 0.7526, 0.9423], ["Dy", 0.5121, 0.7495, 0.4982], ["O", 0.323, 0.9298, 0.9686], ["Dy", 0.6197, 0.6694, 0.8967], ["O", 0.6475, 0.6229, 0.9704], ["O", 0.9571, 0.1874, 0.9468], ["Dy", 0.2196, 0.8192, 0.8416], ["Dy", 0.9001, 0.7139, 0.5989], ["O", 0.0887, 0.7489, 0.7005], ["O", 0.0473, 0.7592, 0.8056], ["O", 0.9983, 0.9929, 0.7426], ["Dy", 0.6665, 0.5788, 0.6942], ["O", 0.0531, 0.921, 0.876], ["O", 0.6629, 0.8704, 0.8952], ["Dy", 0.9717, 0.9557, 0.8087], ["O", 0.9651, 0.1569, 0.6339], ["O", 0.7815, 0.2755, 0.8886], ["Dy", 0.8621, 0.6619, 0.7996], ["O", 0.1111, 0.5926, 0.4476], ["Hf", 0.2703, 0.4669, 0.4987], ["Dy", 0.5151, 0.2555, 0.4915], ["O", 0.6977, 0.6172, 0.7621], ["O", 0.0828, 0.8023, 0.9489], ["O", 0.8325, 0.6242, 0.6573], ["O", 0.5248, 0.6833, 0.8395], ["O", 0.3348, 0.3524, 0.9723], ["O", 0.3886, 0.8433, 0.5406], ["O", 0.196, 0.0659, 0.6882], ["Dy", 0.6641, 0.4162, 0.7814], ["O", 0.833, 0.654, 0.8826], ["O", 0.95, 0.8896, 0.6213], ["O", 0.6178, 0.6268, 0.5479]]}, "structure_after_r2scan": {"lattice_angstrom": [[10.9, 0.0, 0.0], [0.0, 10.9, 0.0], [0.0, 0.0, 32.344]], "sites_fractional": [["Ga", 0.007, 0.9868, 0.4269], ["Ga", 0.2491, 0.2768, 0.4217], ["Ga", 0.9975, 0.4853, 0.4177], ["Ga", 0.2199, 0.7148, 0.4196], ["Ga", 0.5337, 0.0271, 0.4248], ["Ga", 0.7522, 0.2655, 0.4191], ["Ga", 0.494, 0.4923, 0.4364], ["Ga", 0.7758, 0.7754, 0.4256], ["P", 0.1257, 0.3759, 0.3736], ["P", 0.3723, 0.1266, 0.3846], ["P", 0.1229, 0.8688, 0.3783], ["P", 0.3811, 0.6201, 0.3833], ["P", 0.6201, 0.3871, 0.3808], ["P", 0.8803, 0.123, 0.3836], ["P", 0.6368, 0.8853, 0.3816], ["P", 0.8724, 0.6264, 0.3811], ["Ga", 0.9974, 0.2445, 0.3369], ["Ga", 0.2513, 0.9987, 0.3391], ["Ga", 0.9971, 0.7483, 0.3371], ["Ga", 0.257, 0.5056, 0.3364], ["Ga", 0.4989, 0.2524, 0.3396], ["Ga", 0.7558, 0.005, 0.3377], ["Ga", 0.5024, 0.7533, 0.3401], ["Ga", 0.7485, 0.5021, 0.3379], ["P", 0.125, 0.125, 0.2949], ["P", 0.375, 0.375, 0.2949], ["P", 0.125, 0.625, 0.2949], ["P", 0.375, 0.875, 0.2949], ["P", 0.625, 0.125, 0.2949], ["P", 0.875, 0.375, 0.2949], ["P", 0.625, 0.625, 0.2949], ["P", 0.875, 0.875, 0.2949], ["Ga", 0.0, 0.0, 0.2528], ["Ga", 0.25, 0.25, 0.2528], ["Ga", 0.0, 0.5, 0.2528], ["Ga", 0.25, 0.75, 0.2528], ["Ga", 0.5, 0.0, 0.2528], ["Ga", 0.75, 0.25, 0.2528], ["Ga", 0.5, 0.5, 0.2528], ["Ga", 0.75, 0.75, 0.2528], ["P", 0.125, 0.375, 0.2106], ["P", 0.375, 0.125, 0.2106], ["P", 0.125, 0.875, 0.2106], ["P", 0.375, 0.625, 0.2106], ["P", 0.625, 0.375, 0.2106], ["P", 0.875, 0.125, 0.2106], ["P", 0.625, 0.875, 0.2106], ["P", 0.875, 0.625, 0.2106], ["Ga", 0.0, 0.25, 0.1685], ["Ga", 0.25, 0.0, 0.1685], ["Ga", 0.0, 0.75, 0.1685], ["Ga", 0.25, 0.5, 0.1685], ["Ga", 0.5, 0.25, 0.1685], ["Ga", 0.75, 0.0, 0.1685], ["Ga", 0.5, 0.75, 0.1685], ["Ga", 0.75, 0.5, 0.1685], ["P", 0.125, 0.125, 0.1264], ["P", 0.375, 0.375, 0.1264], ["P", 0.125, 0.625, 0.1264], ["P", 0.375, 0.875, 0.1264], ["P", 0.625, 0.125, 0.1264], ["P", 0.875, 0.375, 0.1264], ["P", 0.625, 0.625, 0.1264], ["P", 0.875, 0.875, 0.1264], ["Ga", 0.9971, 0.0013, 0.0858], ["Ga", 0.2493, 0.2508, 0.0837], ["Ga", 0.9974, 0.5021, 0.0824], ["Ga", 0.2517, 0.7453, 0.0842], ["Ga", 0.5026, 0.9997, 0.084], ["Ga", 0.745, 0.2532, 0.0826], ["Ga", 0.5019, 0.4993, 0.0826], ["Ga", 0.7529, 0.7462, 0.0827], ["P", 0.1088, 0.3621, 0.041], ["P", 0.3936, 0.1407, 0.0424], ["P", 0.1227, 0.8742, 0.0457], ["P", 0.3715, 0.6185, 0.0378], ["P", 0.6265, 0.3811, 0.0355], ["P", 0.8628, 0.1153, 0.0414], ["P", 0.614, 0.8602, 0.041], ["P", 0.8852, 0.635, 0.0361], ["Ga", 0.013, 0.2042, 0.9984], ["Ga", 0.2562, 0.009, 0.0138], ["Ga", 0.9865, 0.7945, 0.9945], ["Ga", 0.2463, 0.4736, 0.0019], ["Ga", 0.4689, 0.2863, 0.9902], ["Ga", 0.7438, 0.9749, 0.0001], ["Ga", 0.5202, 0.7186, 0.994], ["Ga", 0.7485, 0.5248, 0.9936], ["Dy", 0.1353, 0.1279, 0.7546], ["O", 0.3173, 0.5967, 0.6012], ["O", 0.1874, 0.0035, 0.8054], ["O", 0.5009, 0.7197, 0.7062], ["O", 0.6547, 0.3637, 0.6029], ["Dy", 0.4951, 0.1428, 0.7582], ["O", 0.4976, 0.5109, 0.6532], ["Dy", 0.5014, 0.5053, 0.5827], ["O", 0.6428, 0.388, 0.7142], ["O", 0.1088, 0.8903, 0.5416], ["Dy", 0.9867, 0.2929, 0.5008], ["Dy", 0.3522, 0.6621, 0.6671], ["O", 0.8751, 0.4225, 0.5378], ["O", 0.6348, 0.484, 0.8715], ["Hf", 0.299, 0.2436, 0.5713], ["O", 0.4922, 0.0981, 0.8718], ["Dy", 0.2385, 0.7778, 0.5798], ["O", 0.9149, 0.8525, 0.45], ["O", 0.9637, 0.5626, 0.7502], ["O", 0.3069, 0.8497, 0.6394], ["O", 0.6279, 0.1637, 0.4477], ["O", 0.182, 0.5446, 0.9552], ["O", 0.8852, 0.692, 0.5336], ["O", 0.3556, 0.3738, 0.8676], ["O", 0.551, 0.2728, 0.9412], ["O", 0.9067, 0.173, 0.5468], ["O", 0.3064, 0.733, 0.7896], ["Dy", 0.5108, 0.7612, 0.7736], ["Dy", 0.138, 0.6766, 0.757], ["Dy", 0.8605, 0.8635, 0.9002], ["Hf", 0.1512, 0.4956, 0.5918], ["O", 0.8281, 0.0428, 0.859], ["O", 0.247, 0.3624, 0.6224], ["Dy", 0.2993, 0.1257, 0.8451], ["O", 0.3483, 0.1563, 0.5192], ["O", 0.3869, 0.3963, 0.5388], ["Dy", 0.0213, 0.9391, 0.681], ["O", 0.0046, 0.4007, 0.8722], ["O", 0.3815, 0.3594, 0.4488], ["Dy", 0.1997, 0.3883, 0.9085], ["O", 0.7746, 0.8593, 0.8064], ["Dy", 0.2726, 0.9754, 0.4965], ["O", 0.3188, 0.2123, 0.7776], ["Dy", 0.1033, 0.2568, 0.6577], ["O", 0.6768, 0.7054, 0.4649], ["Dy", 0.5509, 0.2998, 0.8743], ["O", 0.2264, 0.8016, 0.4673], ["O", 0.1461, 0.3589, 0.5467], ["Dy", 0.6471, 0.9977, 0.8368], ["Dy", 0.0417, 0.7487, 0.4964], ["O", 0.6533, 0.0564, 0.9614], ["Dy", 0.2896, 0.4044, 0.7446], ["O", 0.2226, 0.557, 0.7044], ["Dy", 0.3568, 0.5591, 0.8315], ["Hf", 0.8226, 0.4668, 0.8826], ["O", 0.8274, 0.4667, 0.8167], ["Dy", 0.0085, 0.3985, 0.7927], ["O", 0.0088, 0.1979, 0.8065], ["O", 0.8828, 0.3731, 0.446], ["O", 0.0985, 0.0682, 0.4655], ["O", 0.855, 0.8802, 0.9701], ["Dy", 0.7463, 0.5582, 0.5079], ["O", 0.1881, 0.4921, 0.7929], ["O", 0.1674, 0.1893, 0.8917], ["O", 0.5223, 0.9631, 0.7821], ["Dy", 0.8508, 0.3154, 0.5931], ["Dy", 0.5459, 0.3109, 0.6572], ["O", 0.435, 0.1956, 0.6088], ["Dy", 0.7487, 0.2422, 0.9533], ["O", 0.1932, 0.114, 0.6006], ["O", 0.1577, 0.3427, 0.4666], ["O", 0.2975, 0.9502, 0.8853], ["O", 0.1048, 0.3154, 0.7269], ["O", 0.8113, 0.4448, 0.9478], ["Dy", 0.3411, 0.0471, 0.648], ["O", 0.1693, 0.601, 0.5348], ["O", 0.0063, 0.4215, 0.6293], ["Dy", 0.9993, 0.5759, 0.6807], ["O", 0.2463, 0.6603, 0.878], ["Dy", 0.2553, 0.723, 0.9398], ["O", 0.4503, 0.4769, 0.7768], ["O", 0.1439, 0.109, 0.987], ["O", 0.4633, 0.9428, 0.4673], ["O", 0.6044, 0.4328, 0.4788], ["Dy", 0.1473, 0.0092, 0.9275], ["Dy", 0.0093, 0.0403, 0.5796], ["Dy", 0.9571, 0.1936, 0.8742], ["O", 0.4579, 0.1574, 0.6926], ["O", 0.6031, 0.2382, 0.8056], ["O", 0.0688, 0.6531, 0.6147], ["O", 0.3938, 0.5882, 0.477], ["Dy", 0.4875, 0.9704, 0.9266], ["O", 0.4615, 0.7607, 0.9407], ["Dy", 0.4945, 0.7555, 0.4974], ["O", 0.3118, 0.937, 0.9658], ["Dy", 0.6064, 0.6776, 0.8952], ["O", 0.6385, 0.6264, 0.9681], ["O", 0.9469, 0.187, 0.945], ["Dy", 0.1986, 0.8312, 0.8409], ["Dy", 0.8865, 0.7201, 0.5994], ["O", 0.0663, 0.7593, 0.6999], ["O", 0.026, 0.7719, 0.8049], ["O", 0.9768, 0.0075, 0.7405], ["Dy", 0.6501, 0.5881, 0.6942], ["O", 0.0335, 0.9424, 0.874], ["O", 0.6484, 0.8784, 0.8925], ["Dy", 0.949, 0.9658, 0.8064], ["O", 0.9504, 0.1641, 0.6327], ["O", 0.7687, 0.2817, 0.8876], ["Dy", 0.8414, 0.6716, 0.7998], ["O", 0.1109, 0.5888, 0.4488], ["Hf", 0.2537, 0.4765, 0.4966], ["Dy", 0.5043, 0.2635, 0.4915], ["O", 0.6792, 0.627, 0.761], ["O", 0.073, 0.8116, 0.9453], ["O", 0.8174, 0.6294, 0.6571], ["O", 0.5113, 0.69, 0.8375], ["O", 0.3282, 0.3573, 0.9699], ["O", 0.3754, 0.8483, 0.541], ["O", 0.1777, 0.0749, 0.6872], ["Dy", 0.6434, 0.4279, 0.7811], ["O", 0.8179, 0.6642, 0.8788], ["O", 0.9339, 0.8985, 0.6198], ["O", 0.5999, 0.6345, 0.5472]]}, "definitions": "The barrier for holes is the channel's valence edge less the insulator's, and that for electrons is the insulator's conduction edge less the channel's. By our own rule, the glass's valence edge passes over one filled level for every 20 anions, which in oxides usually puts it 0.2 to 0.7 eV under the highest, and with nitrogen can put it further. Its conduction edge passes over up to as many empty levels that are spread over fewer than ten atoms.", "run_times": ["r²SCAN and HSE06 on the channel's crystal in our DFT code (8 atoms): 15 s on 16 vCPUs (AMD EPYC).", "melt, quench and vibrations of the glass with PET-MAD, 6 runs (97 atoms): 1,335 to 1,439 s each on 4 vCPUs (AMD EPYC).", "r²SCAN relaxation of the glass in our DFT code, 6 runs (97 atoms): 155 to 1,156 s each on 16 vCPUs (AMD EPYC, Intel Xeon).", "levels of the glass in our DFT code, once with HSE06 and twice with dielectric-dependent PBE0, 6 runs (97 atoms): 269 to 826 s each on 16 vCPUs (AMD EPYC, Intel Xeon).", "melt and quench of the insulator on the channel with PET-MAD, 10 runs (212 atoms): 507 to 1,205 s each on 16 vCPUs (AMD EPYC, Intel Xeon).", "r²SCAN relaxation of the stack in our DFT code, 10 runs (212 atoms): 209 to 507 s each on 16 vCPUs (AMD EPYC, Intel Xeon)."]}